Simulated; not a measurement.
{"formula": "Zr3In", "space_group": "I4/mmm", "property": "plasma frequency and Fermi velocity", "method": {"name": "r²SCAN", "program": "The DFT code and BoltzTraP2 26.3.1", "known_error": "In our tests on 28 metals, its plasma frequencies missed the measured ones by 13% in the median and were mostly too high, most of all in the magnets Fe and FeSn, at 1.7 and 2.6 times the measured."}, "notes": ["BoltzTraP2 interpolated the bands from 528 irreducible k-points. The sums over the Fermi surface are at 300 K, without spin–orbit coupling. The plasma frequency is Drude's, unscreened. All electrons are taken to have one mean free path λ, which isn't calculated. Correlations that make electrons heavier are left out."], "values": {"plasma_frequency_eV": 3.69, "rms_fermi_velocity_1e5_m_per_s": 3.69, "resistivity_times_mean_free_path_1e-16_ohm_m2": 14.6, "lowest_plasma_frequency_eV": 2.29, "highest_plasma_frequency_eV": 4.21, "resistivity_times_mean_free_path_along_best_axis_1e-16_ohm_m2": 11.4, "resistivity_times_mean_free_path_along_worst_axis_1e-16_ohm_m2": 33.3}, "structure": {"cell": {"a": 4.371, "c": 9.434}, "sites": [["Zr", "2a", 0, 0, 0], ["Zr", "4d", 0, 0.5, 0.25], ["In", "2b", 0, 0, 0.5]], "relaxed_in": "r²SCAN", "starting_structure": "a calculated one from the Alexandria database"}, "ground_state": {"method": "r²SCAN", "program": "dft", "energy_above_hull_meV_per_atom": 23, "magnetic_order": "none"}, "notes_on_the_results": {"notes": ["The plasma frequency is 4.21 eV in the ab plane and 2.29 along c, with a root mean square of 3.69. On their own k-mesh, these sums have 0.86 states per eV and atom at the Fermi level.", "The resistivity times λ is 11.4 × 10⁻¹⁶ Ω m² in the ab plane and 33.3 along c, with a harmonic mean of 14.6.", "The remaining notes are on the crystal's structure and ground state.", "The crystal lies 23 meV per atom above another structure of this formula, a measured one (COD 1539279) in space group Pm-3m."]}, "run_times": {"this_property": ["r²SCAN single point with band energies, 5 runs (4 atoms, 600 k-points): from 7 s (bands at 89 k-points) to 25 s (bands at 320 k-points) on 4 vCPUs (Intel Xeon), summing to 87 s.", "BoltzTraP2, band interpolation and Boltzmann transport, 3 runs (4 atoms, 5 bands): from 5 s (89 irreducible k-points) to 7 s (528 irreducible k-points) on 4 vCPUs (AMD EPYC), summing to 17 s.", "Together these used 6.9 vCPU-minutes."]}}